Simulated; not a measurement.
{"material": "amorphous SiO₂/largely crystalline HfO₂ with an oxide layer of 50% La and 50% Lu, at 3.6×10¹⁴ cations/cm²", "family": "thinner and thicker dipole layers between amorphous silica and largely crystalline hafnia", "design": {"dopant": "Lu", "codopant": "La", "share": 50, "cations": 4}, "added_cations_1e14_per_cm2": {"La": 1.81, "Lu": 1.81}, "method": "Learned potentials made this structure. NEP89 quenched the two films, and PET-MAD relaxed them, and then, with every mass set to 25 u, melted the middle of the stack at 5000 K, held it at 3200 K for 4.5 ps, cooled it to 1400 K in 9 ps and then to 100 K, and relaxed it. r²SCAN at 500 eV (PAW, Γ point, dipole correction) then relaxed it for up to 12 steps, towards 0.12 eV/Å. Atoms tagged 0 stayed where the potentials put them, and those tagged 2 moved as one body. The undoped stacks' and crystalline oxides' values were calculated beforehand in the DFT code, with the same PAW files. A threshold shift is the vacuum step of a blank, which is the same stack with a layer of HfO₂, less this stack's. The blank's layer has as many cations as this one. What HSE06 adds to the blank is taken from a blank with eight. No cell was tested for whether bonds still join the silica to the hafnia.", "check_against_measurements": "At this dose the method failed its check. With La, Al and Y, mean shifts from the blank were 0.165 V off, where predicting no shift gives 0.166, though the three came out in the measured order. From the stack with no layer, which wasn't the check's zero, they were 0.05 V off. The measured values were interpolated or scaled from other doses, and the other elements and quantities are unchecked at this one. Measured with La alone, in other stacks: −55 mV for each 10¹⁴/cm² (Suarez-Segovia et al., IEEE Electron Device Letters), and −0.35 V from a cap of unknown dose (Sato et al., VLSI Symposium 2008). No measured shift was compared for Lu.", "limits": "There is no silicon channel, gate metal or fixed charge, and the layer was put at the interface by hand. The potentials have no explicit long-range electrostatics. PET-MAD's energies favour large dipoles more than r²SCAN's do, so it probably exaggerates differences between layers. The slab's free faces can set its gap. The melt's height is fixed by an assumed volume for each oxide, which the added thickness mostly repeats.", "note": "This is one small glass. Its step scatters from glass to glass by 0.6 to 1.2 V, depending on the layer, so only the mean of many is a prediction. A state's shares are as the DFT code divides it among the atoms, and another division would give other shares.", "zero_of_the_shifts": "The blank only adds HfO₂ to HfO₂, which should shift nothing, yet its vacuum step lies 0.21 ± 0.05 V from that of the stack with no layer, for an unknown cause. So the zero of these shifts is unsure by about that much, and those from the blank were mostly more negative than the measured ones.", "threshold_shift_of_all_cells_V": {"mean": -0.319, "standard_error": 0.07, "cells": 128, "mean_from_the_stack_with_no_layer": -0.106}, "r2SCAN": {"vacuum_step_hafnia_less_silica_eV": -1.053, "slab_gap_eV": 4.169, "highest_filled_state_shares": {"O": 0.94, "Si": 0.0, "Hf": 0.04, "La": 0.0, "Lu": 0.01}, "lowest_empty_state_shares": {"O": 0.4, "Si": 0.01, "Hf": 0.6, "La": 0.0, "Lu": 0.0}, "threshold_shift_V": -0.318, "largest_force_left_eV_per_angstrom": 0.087, "dopants": {"La": {"effective_coordination_number": 5.25, "oxygen_bond_angstrom": 2.408, "share_of_its_oxygens_on_Si": 0.3, "share_of_its_oxygens_on_Hf": 0.7}, "Lu": {"effective_coordination_number": 5.11, "oxygen_bond_angstrom": 2.198, "share_of_its_oxygens_on_Si": 0.33, "share_of_its_oxygens_on_Hf": 0.67}}, "Si_O_Si_bridges": 43, "oxygens_on_one_Si": 10, "O_O_bonds": 0}, "structure_from_the_learned_potentials": {"cell_angstrom": [10.5, 10.5, 28.0], "elements": "O O O O O O O O O Si O O Si Si O Si Si Si O O O O O O O Si O O O O O Si O O O O O O O O O O Si Si Si O Si O O O Si O O O Si Si O O Si Si Si O Si O Si Si O O Si O Si Si O Hf O O O O O O O Hf Hf O O O Hf Hf O Hf O O O Hf Hf O Hf O O O Hf O O O O O O Hf O O O O Hf O O Hf O Hf Hf O O O O Hf O Hf O O O O O Hf O Hf Hf O Hf Hf O Hf O Hf O O O O O La Lu O O La O Lu", "tags": "1001000100101011101011011101100011011110001100100000001011101111101100002221211212211121211222111111121212112122211111221221121112222212212221221111111111", "positions_angstrom": [[2.806, 2.202, 10.439], [7.977, 2.748, 6.904], [0.426, 9.484, 7.487], [1.714, 8.678, 11.642], [2.584, 2.646, 5.777], [4.185, 0.449, 6.238], [9.515, 9.741, 5.3], [1.501, 5.616, 9.872], [2.039, 4.202, 7.803], [7.746, 1.691, 8.1], [10.236, 10.262, 12.283], [6.371, 1.012, 7.643], [2.486, 0.926, 9.512], [0.568, 9.525, 5.86], [7.224, 3.332, 11.957], [5.262, 4.867, 9.658], [1.222, 5.603, 11.46], [9.56, 9.828, 8.274], [5.903, 9.226, 10.737], [1.297, 8.131, 5.363], [8.553, 6.391, 10.0], [3.733, 10.466, 9.793], [8.597, 4.931, 5.663], [8.411, 8.387, 11.907], [7.506, 2.124, 9.651], [4.181, 2.596, 11.19], [0.085, 3.268, 6.275], [8.095, 5.751, 12.388], [5.73, 5.507, 11.11], [8.351, 9.051, 7.519], [9.152, 0.88, 8.104], [5.559, 10.349, 6.896], [3.888, 3.438, 12.477], [10.411, 6.563, 11.848], [2.138, 6.81, 7.538], [1.207, 0.317, 10.29], [9.39, 9.515, 9.855], [5.435, 1.487, 11.509], [0.91, 4.269, 12.292], [9.245, 4.48, 8.247], [2.243, 1.184, 7.929], [7.773, 6.522, 7.614], [8.861, 6.874, 11.483], [3.081, 7.809, 11.59], [9.147, 3.828, 6.738], [1.614, 5.299, 5.48], [8.054, 3.91, 18.961], [8.038, 7.598, 5.277], [1.598, 0.23, 5.527], [6.657, 4.666, 8.874], [1.607, 3.85, 6.285], [4.051, 5.562, 8.797], [10.165, 6.702, 6.643], [6.602, 9.758, 5.756], [6.997, 1.896, 11.16], [1.216, 6.734, 6.203], [2.314, 0.422, 12.885], [3.993, 8.214, 12.832], [4.732, 9.196, 9.675], [2.69, 1.112, 6.36], [6.648, 4.864, 12.306], [2.559, 6.315, 12.067], [8.97, 9.864, 11.376], [3.758, 7.913, 10.118], [1.308, 10.24, 11.83], [8.066, 5.465, 8.794], [4.894, 3.353, 9.952], [7.854, 0.557, 11.701], [8.619, 6.443, 6.241], [5.19, 9.317, 8.128], [2.451, 5.576, 8.551], [8.099, 9.102, 5.907], [5.633, 3.943, 20.906], [4.164, 7.443, 22.293], [2.868, 2.196, 22.668], [6.315, 4.621, 16.411], [5.31, 9.193, 22.718], [6.709, 7.455, 17.086], [4.385, 10.074, 15.014], [8.163, 3.944, 20.716], [7.344, 2.397, 18.98], [6.75, 5.693, 21.196], [1.499, 2.196, 21.193], [9.818, 0.782, 17.263], [3.631, 5.191, 15.145], [3.896, 7.835, 16.844], [1.5, 9.195, 21.191], [0.631, 9.5, 17.206], [0.061, 2.193, 22.72], [3.154, 0.801, 18.571], [9.528, 6.453, 18.058], [2.869, 9.198, 22.665], [2.867, 5.699, 22.667], [4.163, 0.443, 22.296], [10.343, 5.482, 16.638], [1.928, 0.762, 16.957], [2.451, 3.972, 18.69], [0.924, 5.655, 14.726], [3.761, 5.336, 17.917], [1.557, 5.739, 19.152], [5.519, 9.16, 16.522], [2.913, 7.445, 20.708], [1.88, 9.234, 18.829], [5.308, 5.692, 22.718], [6.165, 8.05, 14.692], [8.118, 5.696, 22.672], [4.574, 10.197, 17.97], [2.64, 0.648, 14.917], [0.383, 3.946, 20.906], [8.834, 6.17, 15.268], [0.384, 7.445, 20.905], [0.062, 9.195, 22.718], [9.414, 7.444, 22.298], [7.249, 5.375, 19.067], [1.352, 4.019, 16.987], [4.508, 3.976, 16.449], [1.571, 2.181, 19.146], [2.754, 7.225, 18.357], [4.162, 3.942, 22.296], [8.164, 0.445, 20.714], [9.309, 9.05, 18.098], [8.12, 2.197, 22.673], [8.165, 7.444, 20.714], [0.218, 2.415, 16.499], [3.731, 2.446, 15.246], [6.751, 2.195, 21.198], [6.981, 9.24, 19.142], [7.036, 10.486, 16.701], [6.172, 5.105, 13.783], [2.913, 0.445, 20.71], [5.635, 0.445, 20.906], [9.416, 0.443, 22.297], [0.385, 0.445, 20.902], [1.499, 5.696, 21.192], [6.857, 6.243, 15.383], [5.31, 2.194, 22.723], [6.751, 9.194, 21.196], [8.06, 0.278, 18.298], [5.637, 7.444, 20.905], [9.413, 3.944, 22.3], [8.119, 9.197, 22.671], [8.006, 7.461, 18.592], [2.911, 3.945, 20.712], [0.061, 5.695, 22.721], [1.25, 7.324, 16.989], [3.942, 2.656, 18.067], [9.646, 3.705, 15.453], [2.682, 7.362, 14.865], [9.788, 4.864, 13.729], [1.397, 9.447, 15.321], [9.347, 3.842, 18.009], [5.777, 9.584, 13.011], [1.159, 2.134, 14.77], [2.494, 3.809, 13.987]]}, "structure_after_r2SCAN": {"cell_angstrom": [10.5, 10.5, 28.0], "elements": "O O O O O O O O O Si O O Si Si O Si Si Si O O O O O O O Si O O O O O Si O O O O O O O O O O Si Si Si O Si O O O Si O O O Si Si O O Si Si Si O Si O Si Si O O Si O Si Si O Hf O O O O O O O Hf Hf O O O Hf Hf O Hf O O O Hf Hf O Hf O O O Hf O O O O O O Hf O O O O Hf O O Hf O Hf Hf O O O O Hf O Hf O O O O O Hf O Hf Hf O Hf Hf O Hf O Hf O O O O O La Lu O O La O Lu", "tags": "1001000100101011101011011101100011011110001100100000001011101111101100002221211212211121211222111111121212112122211111221221121112222212212221221111111111", "positions_angstrom": [[2.8, 2.192, 10.426], [7.977, 2.748, 6.904], [0.426, 9.484, 7.487], [1.672, 8.662, 11.564], [2.584, 2.646, 5.777], [4.185, 0.449, 6.238], [9.515, 9.741, 5.3], [1.482, 5.614, 9.85], [2.039, 4.202, 7.803], [7.746, 1.691, 8.1], [10.218, 10.251, 12.271], [6.371, 1.012, 7.643], [2.472, 0.916, 9.508], [0.568, 9.525, 5.86], [7.214, 3.312, 11.944], [5.257, 4.857, 9.649], [1.196, 5.587, 11.435], [9.56, 9.828, 8.274], [5.886, 9.208, 10.729], [1.297, 8.131, 5.363], [8.53, 6.407, 9.992], [3.702, 10.439, 9.792], [8.597, 4.931, 5.663], [8.397, 8.373, 11.912], [7.503, 2.131, 9.645], [4.177, 2.593, 11.162], [0.085, 3.268, 6.275], [8.085, 5.717, 12.365], [5.713, 5.489, 11.105], [8.351, 9.051, 7.519], [9.152, 0.88, 8.104], [5.559, 10.349, 6.896], [3.889, 3.46, 12.433], [10.394, 6.551, 11.816], [2.138, 6.81, 7.538], [1.173, 0.329, 10.264], [9.377, 9.493, 9.85], [5.42, 1.478, 11.479], [0.882, 4.234, 12.232], [9.245, 4.48, 8.247], [2.243, 1.184, 7.929], [7.773, 6.522, 7.614], [8.844, 6.862, 11.48], [3.043, 7.802, 11.552], [9.147, 3.828, 6.738], [1.614, 5.299, 5.48], [8.094, 3.851, 18.904], [8.038, 7.598, 5.277], [1.598, 0.23, 5.527], [6.657, 4.666, 8.874], [1.607, 3.85, 6.285], [4.051, 5.562, 8.797], [10.165, 6.702, 6.643], [6.602, 9.758, 5.756], [6.98, 1.882, 11.144], [1.216, 6.734, 6.203], [2.307, 0.386, 12.835], [3.943, 8.227, 12.793], [4.714, 9.181, 9.668], [2.69, 1.112, 6.36], [6.631, 4.838, 12.293], [2.526, 6.308, 12.046], [8.949, 9.849, 11.367], [3.741, 7.893, 10.089], [1.281, 10.222, 11.792], [8.066, 5.465, 8.794], [4.887, 3.337, 9.912], [7.838, 0.546, 11.682], [8.619, 6.443, 6.241], [5.19, 9.317, 8.128], [2.451, 5.576, 8.551], [8.099, 9.102, 5.907], [5.687, 3.878, 20.843], [4.217, 7.379, 22.23], [2.921, 2.132, 22.606], [6.35, 4.538, 16.376], [5.364, 9.128, 22.656], [6.722, 7.392, 17.045], [4.388, 10.02, 15.0], [8.216, 3.88, 20.653], [7.387, 2.339, 18.918], [6.803, 5.628, 21.134], [1.552, 2.132, 21.131], [9.827, 0.714, 17.205], [3.651, 5.123, 15.101], [3.918, 7.748, 16.786], [1.554, 9.13, 21.128], [0.636, 9.427, 17.143], [0.115, 2.128, 22.657], [3.164, 0.721, 18.513], [9.567, 6.416, 18.0], [2.922, 9.133, 22.603], [2.92, 5.635, 22.604], [4.217, 0.378, 22.233], [10.358, 5.419, 16.592], [1.937, 0.672, 16.902], [2.482, 3.902, 18.621], [0.927, 5.553, 14.667], [3.796, 5.252, 17.85], [1.599, 5.668, 19.089], [5.521, 9.095, 16.497], [2.967, 7.38, 20.646], [1.88, 9.163, 18.778], [5.362, 5.628, 22.656], [6.161, 7.981, 14.655], [8.171, 5.631, 22.61], [4.577, 10.076, 17.974], [2.634, 0.581, 14.873], [0.437, 3.881, 20.844], [8.837, 6.08, 15.224], [0.438, 7.381, 20.843], [0.115, 9.13, 22.656], [9.468, 7.38, 22.236], [7.292, 5.313, 19.008], [1.367, 3.947, 16.924], [4.537, 3.903, 16.384], [1.599, 2.116, 19.083], [2.775, 7.162, 18.3], [4.216, 3.878, 22.234], [8.217, 0.38, 20.651], [9.313, 8.994, 18.019], [8.173, 2.132, 22.611], [8.218, 7.379, 20.652], [0.218, 2.345, 16.45], [3.722, 2.38, 15.179], [6.804, 2.13, 21.136], [7.012, 9.178, 19.08], [7.032, 10.447, 16.645], [6.163, 5.075, 13.767], [2.966, 0.381, 20.647], [5.689, 0.38, 20.844], [9.469, 0.379, 22.234], [0.438, 0.38, 20.84], [1.552, 5.632, 21.13], [6.871, 6.183, 15.37], [5.363, 2.129, 22.66], [6.805, 9.13, 21.133], [8.073, 0.221, 18.228], [5.691, 7.379, 20.843], [9.467, 3.88, 22.237], [8.172, 9.133, 22.609], [8.039, 7.406, 18.536], [2.964, 3.88, 20.649], [0.114, 5.63, 22.658], [1.282, 7.248, 16.928], [3.954, 2.56, 17.985], [9.622, 3.602, 15.409], [2.682, 7.29, 14.818], [9.76, 4.756, 13.688], [1.385, 9.379, 15.255], [9.398, 3.79, 17.969], [5.786, 9.527, 13.009], [1.156, 2.062, 14.72], [2.473, 3.76, 13.96]]}, "run_times": ["melt and quench of 2 cells with the learned potential PET-MAD, 64 runs (154 atoms): 2,233 to 4,545 s each on 4 vCPUs (AMD EPYC, Intel Xeon).", "r²SCAN relaxation, 128 runs (154 atoms): 103 to 852 s each on 16 vCPUs (AMD EPYC, Intel Xeon).", "HSE06 single point, 4 runs (154 atoms): 422 to 694 s each on 16 vCPUs (AMD EPYC)."]}